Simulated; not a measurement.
{"formula": "CrAm2SbO7", "space_group": "Imma", "property": "Bader charges", "method": {"name": "r²SCAN+U (U = 1 eV on Cr), with Bader's analysis of the density", "program": "our DFT code", "known_error": "In our tests on over 100 crystals, our DFT code's and VASP's mean charges of an element differed by 0.01 e in the median, and by about 0.3 e at most, in perchlorates, where our DFT code's match a calculation with all the electrons."}, "notes": ["Sites are numbered by element in the order of the structure's list, and are given only where an element's atoms differ by 0.05 e or more.", "A Bader charge is not an oxidation state: in a salt it's usually smaller, and in an alloy it also counts how the atoms share the space.", "Our own script averages the atoms' charges, and gives any maximum of the density on a bond between two like atoms of a non-metal or metalloid to those atoms.", "The values leave out spin–orbit coupling.", "The remaining notes are on the crystal's structure and ground state.", "Nearly all the compounds of Am from which the hull is built are copies of like elements' compounds, so a missing competing phase is likelier than usual.", "A partly filled 5f shell has several states in r²SCAN, and a calculation can end in one that is up to 0.1 eV per atom above the lowest, with another gap and another ranking of the magnetic orders. In our tests against measurement, r²SCAN bound trivalent americium too weakly, by about 0.8 eV for each Am atom, and tetravalent by 0.4. So it can make americium divalent where it really isn't.", "The ground state's moments on americium are the spins alone, without the orbital moments that spin–orbit coupling brings. In trivalent americium, the usual kind, the orbital moment cancels the spin, so americium may really have no moment.", "r²SCAN puts the filled 5f levels of americium too high and the empty ones too low, so the real gap may be much wider than r²SCAN's, as it was by 1.5 to 2 eV in our tests of three dioxides.", "The ground state's two gaps alone don't show whether spin–orbit coupling has inverted the bands.", "r²SCAN+U can choose the wrong magnetic order, or give one to a crystal that really has none."], "structure": {"cell": {"a": 7.322, "b": 7.381, "c": 10.323}, "sites": [["Cr", "4c", 0.25, 0.25, 0.25], ["Am", "4a", 0, 0, 0], ["Am", "4d", 0.25, 0.25, 0.75], ["Sb", "4b", 0, 0, 0.5], ["O", "4e", 0, 0.25, 0.1636], ["O", "4e", 0, 0.25, 0.5769], ["O", "4e", 0, 0.25, 0.8723], ["O", "16j", 0.1998, 0.0437, 0.3748]], "relaxed_in": "r²SCAN+U (U = 1 eV on Cr)", "starting_structure": "a guess, made by putting other elements into another crystal's structure, with its cell estimated from like compounds, by learned potentials and a fit to DFT's volumes"}, "values": {"mean_charges_e": {"Cr": 1.91, "Am": 2.09, "Sb": 3.06, "O": -1.31}, "charges_of_unlike_sites_e": {"O1": -1.28, "O2": -1.34, "O3": -1.3, "O4": -1.31}, "mean_basin_volumes_Å3": {"Cr": 8.2, "Am": 17.0, "Sb": 9.1, "O": 12.6}}, "ground_state": {"method": "r²SCAN+U", "program": "our DFT code", "energy_above_hull_meV_per_atom": 0, "magnetic_order": "ferrimagnetic"}, "run_times": {"this_property": ["Our DFT code, r²SCAN+U single point with Bader charges (22 atoms, 5×5×5 k-mesh, spin-polarised): 74 s on 16 vCPUs (Intel Xeon)."]}}